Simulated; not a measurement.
{"title": "NF₃ breaking the Si–N back bond of (*N)₂SiF₂, on amorphous Si₃N₄ with 4.3 F and 4.3 NH per nm² (after 1 HF), at site 1", "sort": "cleavage of a back bond", "process": "chemical etching, by neutral molecules or atoms in a vacuum, with no ions, light or solvent", "equation": "(*N)₂SiF₂ + NF₃(g) → (*N)SiF₃ + *N(NF₂)", "notation": "A star marks an atom that is bound to the rest of the solid, a dot a dangling bond, and (g) one molecule or atom in the gas.", "surface": "amorphous Si₃N₄ with 4.3 F and 4.3 NH per nm². The surface had already been through (*N)₃SiF + HF(g) → (*N)₂SiF₂ + *NH. Each earlier step gave the lowest such product that a search found, whatever its barrier. The values are those of this slab's site 1 alone, and a glass's other sites can differ widely, even with the same formula.", "molecules": ["NF₃, nitrogen trifluoride"], "series": [{"series": "A molecule breaks one of a surface atom's bonds (the proton's relay: none; the surface: amorphous Si₃N₄ with 4.3 F and 4.3 NH per nm²; the site: 1; the bond: to *N (a back bond); the atom's end groups: F₂; the atom's bonds to the solid: 2; the earlier steps: 1 × HF)", "what_changes": "the etchant", "here": "NF₃"}, {"series": "A molecule breaks one of a surface atom's bonds (the etchant: NF₃; the proton's relay: none; the atom's end groups: F₂; the atom's bonds to the solid: 2; the earlier steps: 1 × HF; the kind of bond: one to the solid)", "what_changes": "the surface and its site", "here": "amorphous Si₃N₄ with 4.3 F and 4.3 NH per nm²; site 1; (*N)₂SiF₂; bond to *N (a back bond)"}, {"series": "A molecule breaks one of a surface atom's bonds (the etchant: NF₃; the proton's relay: none; the surface: amorphous Si₃N₄ with 4.3 F and 4.3 NH per nm²; the site: 1; the atom's end groups at first: F; the kind of bond: one to the solid; the earlier steps' gas: HF)", "what_changes": "the number of earlier steps on that atom", "here": "1, (*N)₂SiF₂, bond to *N (a back bond)"}], "method": {"slab": "The slab was cut from a glass that learned NEP potentials quenched from the melt, and that r²SCAN+rVV10 relaxed to zero stress. Its lower part is held, and the cut bonds there are capped with H. The learned PET-MAD-S 1.6 annealed both the glass and the slab's top, and r²SCAN+rVV10 then chose among several forms. For this record DFT relaxed all but the 39 held atoms of the slab's 97 (Si₃₁N₄₁H₁₉F₆), in a periodic cell of 10.73 by 10.87 Å at 87° (1.16 nm²) that is 25 Å high. The cell's sides and the held atoms' places were set beforehand, with our DFT code, another plane-wave PAW code.", "dft": "Plane-wave PAW DFT in VASP 6.6.1, with a cutoff of 500 eV, the Γ point alone, Gaussian smearing of 0.01 eV and a dipole correction. Each gas is one molecule in a box, at the same cutoff. The PAW datasets are VASP's F_GW_new, H_GW, N_GW_new and Si, whose projectors are applied in real space on slabs. Structures were converged on r²SCAN+rVV10's own forces, to 0.03 eV/Å unless a doubt says otherwise, by our optimiser, in which a learned potential only chooses the next point. Each energy is then a single point from a fresh start, with its total moment held at a whole number. Where a closed shell on a slab had orbitals that polarise easily, or a narrow gap, a start with opposed moments was tried too, and a triplet if that won, if the gap was narrow or, in r²SCAN+rVV10, if one atom had filled and empty levels close together. A molecule with a small gap was tried at other total moments. Other methods began from r²SCAN+rVV10's moments, and on a slab kept an open shell's total. The lowest state is given, and that search can miss a lower one. The values in HSE06-D3(BJ), rev-vdW-DF2 and RPBE are such single points on r²SCAN+rVV10's structures, and not those methods' own minima or saddles. RPBE has no dispersion term, so can put a state that dispersion binds, as it does a large adsorbed molecule, far too high. Short launches in RPBE start each run, seed its spins, and print the charges of r²SCAN+rVV10's orbitals, which they then hold still. Their energies and forces, of which VASP can warn, aren't used. HSE06's exact exchange is on VASP's coarser grid (PRECFOCK = Fast), which by an estimate puts about 1% of such cases off by 0.02 to 0.05 eV, or over 10% of a small value.", "search": "Paths were searched with the potential PET-MAD (PET-MAD-S 1.6, learned from r²SCAN without spin), with D3(BJ) added. From 2 choices of reacting atoms it relaxed 104 poses with the bonds half made, tried to climb from 10 of them to saddles, and drove the bonds from 10 other starts, and found 3 paths, repeats included. 3 of the lowest paths were then tried in DFT. The record gives one that runs downhill from the gas if there is one, and otherwise the lowest, preferring those without side reactions. Each saddle has a negative curvature in DFT, and was followed down on both sides. A lower path, or another reaction altogether, may exist. Any barrier between the gas and the path's start wasn't searched for in DFT. Beside those counts, a second search from 25 new starts, with another learned potential, offered DFT no further path. Paths that begin after some other reaction were refused. That was so for 3 of the first search's tries, so another reaction may come first. The lowest product was also sought by a second search, from new starts.", "zero_point_terms": "They are harmonic, from the vibrations of 11 atoms at and around the reacting bonds, with all the others held. DFT's are from central differences of 0.03 Å, which soften the turning of an X–H, so that a free H₂'s or HF's reads up to about 200i cm⁻¹. "}, "known_errors": ["Where 17 saddles from the same search were set against experiments, mostly for small molecules on silicon and metals, r²SCAN+rVV10's energy from the gas was off by 0.38 eV on average (70% of their mean size), and too low in 16. Against seven measured activation energies of eliminations from silanes, halodisilanes and germanes in the gas, r²SCAN+rVV10 with zero-point terms was off by 0.18 eV on average (8%), and missed our mark on the changes between like reactions (0.28 eV off, or about 100% of their mean size). On those molecules ωB97M-V (7%) and CCSD(T) (5%) met our marks. The highest step of one atom's removal didn't predict the measured activation energies of eight whole etches of Si and SiO₂, and missed our mark. Three of those, all by halogens or their atoms, had a stage for which no path to a stable product was found, and the other five were off by 0.8 eV on average (about 80%). These checks, and any counts of repeated searches, are from calculations in our DFT code, another code. The quickest 26 of 28 steps that were searched afresh in both codes had the same sort of outcome, though in one a search found only a part of the path. Their r²SCAN+rVV10 barriers and other energies differed by a mean 0.018 eV (under 2%), and by at most 0.05 eV but for two reaction energies (0.13 and 0.28 eV), whose searches probably found different products. The other 2 weren't compared.", "In a random 44 steps with a whole barrier, a harder search from another seed moved that by a mean 0.04 eV (3%), and lowered no highest saddle by over 0.05 eV, but in two it found only a barrier 0.3 or 0.5 eV (5 or 48%) higher. Of eight with a partial or stray path, it lowered one by 1.05 eV (75% of those barriers' mean). Of 11 with no barrier, it gave a saddle in one. ", "Energies are electronic ones, extrapolated to no smearing, with no zero-point, thermal or entropy terms and no spin–orbit coupling. They hold for this slab and coverage, and the slab's size wasn't varied for this case.", "A surface that earlier steps prepared may not be in its lowest form. "], "doubts": ["In this step both of the molecule's halves form new bonds. A step in which one atom is taken and the rest escapes as a radical wasn't searched, and may be easier.", "This is one patch of 1.2 nm² of one glass, whose sites differ from each other and from other patches'. Its top has tetrahedra that share an edge, which may be unusually reactive.", "Some of these results are doubtful; see the notes after them."], "reacting_bonds": {"mechanism_searched": "The reacting Si atom gains F, and the N atom from which it parts gains NF₂.", "site_and_mechanism": "directly", "bonds_to_form": ["Si71–F99", "N70–N98"], "bonds_to_break": ["F99–N98", "Si71–N70"]}, "outcome": "One saddle was found on the path.", "values": [{"quantity": "barrier", "definition": "The energy of the saddle less that of the path's start.", "eV": null, "withheld_because": ["The single point of the saddle, whose energy is the one used, lies 0.27 eV below the run that made its structure, so the two are probably in different electronic states."]}, {"quantity": "saddle's energy from the gas", "definition": "The energy of the saddle less that of the reactants apart. It's negative where the saddle lies below the gas's level.", "eV": null, "withheld_because": ["The single point of the saddle, whose energy is the one used, lies 0.27 eV below the run that made its structure, so the two are probably in different electronic states."]}, {"quantity": "reverse barrier", "definition": "The energy of the saddle less that of the path's end.", "eV": null, "withheld_because": ["The single point of the saddle, whose energy is the one used, lies 0.27 eV below the run that made its structure, so the two are probably in different electronic states."]}, {"quantity": "largest rise", "definition": "Each method's own largest rise from one state to a later one, between the reactants and the products, among the states that it calculated. In r²SCAN+rVV10 it's from the path's start to the saddle.", "eV": null, "withheld_because": ["The single point of the saddle, whose energy is the one used, lies 0.27 eV below the run that made its structure, so the two are probably in different electronic states."]}, {"quantity": "adsorption energy", "definition": "The energy of the path's start less that of the reactants apart. It's negative where the gas binds, before it reacts. Only places near the reacting sites were searched.", "eV": {"r²SCAN+rVV10": -0.23, "HSE06-D3(BJ)": -0.17, "rev-vdW-DF2": -0.18, "RPBE": 0.12}, "agreement": "The slab's 3 methods with dispersion agree on the sign, and span 0.06 eV, or 26% of r²SCAN+rVV10's value. RPBE, without dispersion, has the opposite sign to r²SCAN+rVV10.", "zero_point_term_to_add_eV": {"r²SCAN+rVV10": 0.02}}, {"quantity": "reaction energy", "definition": "The energy of the path's end less that of the reactants apart. It's negative where the step releases energy. The product is the minimum in which this path ends, and may not be the lowest.", "eV": {"r²SCAN+rVV10": -1.21, "HSE06-D3(BJ)": -0.95, "rev-vdW-DF2": -1.03, "RPBE": -0.29}, "agreement": "The slab's 3 methods with dispersion agree on the sign, and span 0.26 eV, or 21% of r²SCAN+rVV10's value. RPBE, without dispersion, has the same sign as r²SCAN+rVV10.", "zero_point_term_to_add_eV": {"r²SCAN+rVV10": 0.05}}, {"quantity": "reaction energy to the lowest product found", "definition": "The same equation's energy, to the lowest product of a separate search over sites and conformers, which a learned potential proposed and DFT relaxed. No path to that product was calculated. This case's series take this value. Its route or site: directly. In it N66 is bonded to N98, Si63 and Si51; Si71 is bonded to F99, F95, F96 and N70; N98 is bonded to N66, F100 and F101; F99 is bonded to Si71.", "eV": {"r²SCAN+rVV10": -2.17, "HSE06-D3(BJ)": -1.9, "rev-vdW-DF2": -1.99, "RPBE": -1.41}, "agreement": "The slab's 3 methods with dispersion agree on the sign, and span 0.27 eV, or 12% of r²SCAN+rVV10's value. RPBE, without dispersion, has the same sign as r²SCAN+rVV10."}], "notes": ["No rate is given, since the barrier or the vibrations that were calculated don't support one.", "HSE06-D3(BJ)'s values, and any that build on them, are less sure for the saddle, where r²SCAN+rVV10's gap is under 0.3 eV, since exact exchange on so few k-points can open a false gap."], "states": {"about": "All of these are r²SCAN+rVV10's, unless a key names another method. An atom's number is its place in the cell, and a bonded neighbour is any atom within about 1.3 times the sum of the covalent radii, which at a saddle can be a mere contact. Energies count from the surface before the step, with any arriving gas far away. An imaginary wavenumber is from DFT's curvature along a direction that the optimiser's model gave, so its size is roughly a lower limit. An atom's moment is that within its Voronoi cell. A slab's gap and edges are those of the whole thin slab at its k-points, surface states and underside included, so they aren't the material's own. Where a molecule has no bound empty level, its LUMO is a state of its box. The dipole is the whole cell's, and is positive where its positive end is on top. Bader's charges are from VASP's smooth valence density, in basins that critic2 found, and in tests lay up to 0.23 e from those of our DFT code (about 6% of Si's, and 10% of H's). ", "in_order": [{"state": "the surface before the step", "is": "a minimum", "lengths_Å": {"Si71–N70": 1.72}, "bonded_neighbours_Å": {"N70": "Si71 1.72, Si69 1.74, Si60 1.77", "Si71": "F95 1.58, F96 1.58, N70 1.72, N66 1.74"}, "bader_charges_e": {"N70": -2.31, "Si71": 3.19}, "gap_eV": {"r²SCAN+rVV10": 4.18, "HSE06-D3(BJ)": 5.04}, "band_edges_from_the_vacuum_eV": {"r²SCAN+rVV10": {"highest_filled": -6.28, "lowest_empty": -2.1}, "HSE06-D3(BJ)": {"highest_filled": -6.97, "lowest_empty": -1.93}}, "dipole_e_Å": -0.65}, {"state": "the arriving gas", "is": "a molecule of NF₃", "lengths_Å": {"F99–N98": 1.38}, "bonded_neighbours_Å": {"N98": "F101 1.38, F100 1.38, F99 1.38", "F99": "N98 1.38"}, "bader_charges_e": {"N98": 0.9, "F99": -0.3}, "homo_lumo_gap_eV": {"r²SCAN+rVV10": 8.01, "HSE06-D3(BJ)": 9.67}}, {"state": "the path's start", "is": "a minimum", "energy_eV": -0.23, "lengths_Å": {"Si71–F99": 3.85, "N70–N98": 3.34, "F99–N98": 1.37, "Si71–N70": 1.72}, "bonded_neighbours_Å": {"N70": "Si71 1.72, Si69 1.74, Si60 1.77", "Si71": "F96 1.58, F95 1.58, N70 1.72, N66 1.74", "N98": "F99 1.37, F101 1.38, F100 1.40", "F99": "N98 1.37"}, "bader_charges_e": {"N70": -2.31, "Si71": 3.19, "N98": 0.89, "F99": -0.29, "sum over the atoms from the gas": -0.01}, "gap_eV": {"r²SCAN+rVV10": 4.17, "HSE06-D3(BJ)": 5.04}, "dipole_e_Å": -0.61}, {"state": "the saddle", "is": "a saddle", "lengths_Å": {"Si71–F99": 1.81, "N70–N98": 3.0, "F99–N98": 2.0, "Si71–N70": 1.77}, "angles_deg": {"N98–F99–Si71": 110, "N70–Si71–F99": 89, "F99–N98–N70": 56, "Si71–N70–N98": 77}, "bonded_neighbours_Å": {"N70": "Si69 1.73, Si60 1.75, Si71 1.77", "Si71": "F95 1.60, F96 1.62, F99 1.81, N70 1.77, N66 1.89", "N98": "F101 1.33, F100 1.34", "F99": "Si71 1.81"}, "bader_charges_e": {"N70": -2.27, "Si71": 3.22, "N98": 0.78, "F99": -0.69, "sum over the atoms from the gas": -0.51}, "moments_muB": {"cell": 0.0, "N98": 0.48, "N34": -0.15, "N17": -0.12}, "gap_eV": {"r²SCAN+rVV10": 0.0, "HSE06-D3(BJ)": 0.09}, "dipole_e_Å": -0.98}, {"state": "the path's end", "is": "a minimum", "energy_eV": -1.21, "lengths_Å": {"Si71–F99": 1.57, "N70–N98": 1.38, "F99–N98": 2.98, "Si71–N70": 3.29}, "bonded_neighbours_Å": {"N70": "N98 1.38, Si69 1.74, Si60 1.78", "Si71": "F95 1.57, F99 1.57, F96 1.58, N66 1.72", "N98": "N70 1.38, F100 1.41, F101 1.46", "F99": "Si71 1.57"}, "bader_charges_e": {"N70": -1.38, "Si71": 3.24, "N98": 0.47, "F99": -0.84, "sum over the atoms from the gas": -1.06}, "gap_eV": {"r²SCAN+rVV10": 4.18, "HSE06-D3(BJ)": 5.04}, "dipole_e_Å": -0.92}]}, "structures": {"about": "Positions in Å of the reacting groups and the atoms that hold them, with the vacuum along +z. The minima and saddles are r²SCAN+rVV10's. The slab is periodic in its plane, so two bonded atoms may be printed a cell apart.", "the path's start": "Si60 4.51 10.65 12.21; N66 2.90 13.51 12.64; Si69 2.20 9.43 12.91; N70 3.23 10.73 13.44; Si71 2.82 12.34 13.92; F95 3.87 12.77 15.03; F96 1.41 12.37 14.63; N98 4.81 8.96 15.78; F99 3.96 9.73 16.52; F100 3.94 7.99 15.26; F101 5.47 8.24 16.75", "the saddle": "Si60 4.51 10.68 12.22; N66 2.89 13.48 12.64; Si69 2.22 9.45 12.92; N70 3.23 10.77 13.41; Si71 2.86 12.34 14.15; F95 4.16 13.03 14.78; F96 1.34 12.78 14.47; N98 4.33 10.48 16.19; F99 2.68 11.50 15.74; F100 3.74 9.28 16.30; F101 4.43 10.89 17.45", "the path's end": "Si60 4.56 10.60 12.16; N66 2.80 13.72 12.77; Si69 2.20 9.26 12.94; N70 3.43 10.36 13.52; Si71 2.40 13.36 14.41; F95 3.57 13.73 15.37; F96 1.14 14.22 14.83; N98 4.12 10.02 14.67; F99 1.83 11.93 14.72; F100 3.16 9.50 15.57; F101 4.44 11.30 15.30"}, "notes_on_the_results": {"doubts": ["In the saddle the slab has no gap over its k-points, as where a carrier spreads through it, so its total moment is only the one that was imposed. ", "DFT gives the saddle a second imaginary vibration, of 251i cm⁻¹, so it may be no true transition state."]}, "run_times": ["search for the lowest product with the learned potential PET-MAD and D3(BJ), 3 runs (97 to 101 atoms): 356 to 447 s each on 16 vCPUs (AMD EPYC, Intel Xeon).", "r²SCAN+rVV10 relaxation in VASP, with the learned potential PET-MAD choosing the steps, 2 runs (95 to 97 atoms): 328 to 342 s each on 16 vCPUs (AMD EPYC).", "r²SCAN+rVV10 single point in VASP, after a rough start in RPBE, 11 runs (95 to 101 atoms): 146 to 5,564 s each on 32 vCPUs (AMD EPYC).", "r²SCAN+rVV10 relaxation of a molecule in VASP, with the learned potential PET-MAD choosing the steps, 2 runs (2 to 4 atoms): 112 to 192 s each on 8 vCPUs (AMD EPYC).", "r²SCAN+rVV10 single point of a molecule in VASP, after a rough start in RPBE, 2 runs (2 to 4 atoms): 94 to 182 s each on 8 vCPUs (AMD EPYC).", "relaxations with the learned potential PET-MAD and D3(BJ) (97 atoms): 327 s on 8 vCPUs (AMD EPYC).", "search for the step's paths with the learned potential PET-MAD and D3(BJ) (101 atoms): 3,597 s on 16 vCPUs (AMD EPYC).", "starts for a second search with the learned potential PET-MAD and D3(BJ) (101 atoms): 621 s on 8 vCPUs (AMD EPYC).", "searches for saddles and their ends with a learned potential, and not DFT (101 atoms): 104 s on one shared H100.", "r²SCAN+rVV10 relaxation in VASP, with the learned potential PET-MAD choosing the steps, 6 runs (97 to 101 atoms): 179 to 719 s each on 32 vCPUs (AMD EPYC, Intel Xeon).", "r²SCAN+rVV10 search for saddles and their ends in VASP, with the learned potential PET-MAD choosing the steps, 2 runs (101 atoms): 30,368 to 87,636 s each on 32 vCPUs (AMD EPYC).", "first guesses at the step's saddles with the learned potential PET-MAD and D3(BJ) (101 atoms): 340 s on 16 vCPUs (Intel Xeon).", "relaxations with a learned potential, and not DFT (101 atoms): 63 s on one shared H100.", "checks of the proposed structures with the learned potential PET-MAD and D3(BJ) (101 atoms): 28 s on 8 vCPUs (AMD EPYC).", "rev-vdW-DF2 single point in VASP, after a rough start in RPBE, 5 runs (97 to 101 atoms): 138 to 1,899 s each on 16 vCPUs (AMD EPYC, Intel Xeon).", "RPBE single point in VASP, after a rough start in RPBE, 5 runs (97 to 101 atoms): 85 to 1,761 s each on 16 vCPUs (AMD EPYC, Intel Xeon).", "HSE06-D3(BJ) single point in VASP, after a rough start in RPBE, 5 runs (97 to 101 atoms): 155 to 3,774 s each on 32 vCPUs (AMD EPYC, Intel Xeon).", "rev-vdW-DF2 single point of a molecule in VASP, after a rough start in RPBE (4 atoms): 37 s on 8 vCPUs (AMD EPYC).", "RPBE single point of a molecule in VASP, after a rough start in RPBE (4 atoms): 19 s on 8 vCPUs (AMD EPYC).", "HSE06-D3(BJ) single point of a molecule in VASP, after a rough start in RPBE (4 atoms): 32 s on 8 vCPUs (AMD EPYC).", "r²SCAN+rVV10 force constants by finite differences in VASP, 4 runs (97 to 101 atoms): 1,908 to 13,145 s each on 32 vCPUs (AMD EPYC, Intel Xeon).", "r²SCAN+rVV10 force constants by finite differences in VASP (4 atoms): 621 s on 8 vCPUs (AMD EPYC)."]}